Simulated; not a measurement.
{"formula": "Y2MnGe4O12", "space_group": "Cmme", "property": "dielectric response", "method": {"name": "r²SCAN+U (U = 1.7 eV on Mn) finite displacements for the vibrations and the Born charges, by forces and Berry phases, and HSE06 perturbation theory for the electronic permittivity, at 0 K, in its magnetic order", "program": "dft", "known_error": "In our tests of this method on magnetic insulators in which HSE06 gave a value, most of them with a U, the electronic permittivity was typically 5% from the measured one (12 crystals, whose mean errors reached 10%), and the static one typically 7% (15, many measured at room temperature, whose mean errors reached 21%)."}, "notes": ["Perturbation theory here doesn't take r²SCAN with spin, so the electronic permittivity is HSE06's, on the same structure.", "The indices and the reflectance, at normal incidence, hold well below the gap and above the vibrations, and the polarisability is by Clausius and Mossotti's relation. A single permittivity is a mean over directions, and the single index and the reflectance follow from the mean electronic permittivity. The principal indices are listed lowest first, and the birefringence is their spread.", "Tensors have x along a and y in the plane of a and b, and a Born tensor is that of the atom at its site's listed position, with a row for each direction of the field. An element's sites are numbered in the structure's order.", "The listed frequencies are harmonic, at Γ and transverse, with each degenerate set given once. Stability away from Γ wasn't calculated.", "The remaining notes are on the crystal's structure and ground state.", "In our tests on oxides of divalent Mn or Ni, the gap in r²SCAN with a U was mostly too narrow, by up to 1.8 eV.", "r²SCAN+U can choose the wrong magnetic order, or give one to a crystal that really has none."], "caution": "The crystal's structure or ground state is in some doubt; see the notes after the results.", "structure": {"cell": {"a": 13.959, "b": 14.108, "c": 4.985}, "sites": [["Y", "4a", 0.25, 0, 0], ["Y", "4e", 0.25, 0.25, 0], ["Mn", "4c", 0, 0, 0], ["Ge", "16o", 0.1126, 0.1345, 0.4934], ["O", "8m", 0, 0.1323, 0.6619], ["O", "8n", 0.1242, 0.25, 0.3319], ["O", "16o", 0.1149, 0.0529, 0.2372], ["O", "16o", 0.1966, 0.1328, 0.7493]], "relaxed_in": "r²SCAN+U (U = 1.7 eV on Mn)", "starting_structure": "a calculated one from the Materials Project"}, "values": {"static_permittivity": 12.1, "electronic_permittivity": 3.29, "ionic_permittivity": 8.82, "refractive_index": 1.81, "principal_refractive_indices": [1.81, 1.812, 1.822], "birefringence": 0.012, "reflectance_below_the_gap": 0.084, "electronic_polarisability_Å3_per_formula_unit": 25.4, "static_permittivity_tensor": [[10.4, 0, 0], [0, 13.0, 0], [0, 0, 12.9]], "electronic_permittivity_tensor": [[3.28, 0, 0], [0, 3.32, 0], [0, 0, 3.28]], "born_charges_e": [{"site": "Y1", "mean": 3.89, "tensor": [[3.97, 0, 0], [0, 3.99, 0], [0, 0, 3.72]]}, {"site": "Y2", "mean": 3.94, "tensor": [[3.14, 0, 0.32], [0, 4.23, 0], [0.07, 0, 4.43]]}, {"site": "Mn", "mean": 2.48, "tensor": [[2.65, 0, 0], [0, 2.05, 0.28], [0, 0.1, 2.75]]}, {"site": "Ge", "mean": 3.46, "tensor": [[3.64, 0.21, -0.17], [0.29, 3.58, -0.14], [0.24, 0.12, 3.18]]}, {"site": "O1", "mean": -1.89, "tensor": [[-2.85, 0, 0], [0, -1.36, 0.23], [0, 0.17, -1.45]]}, {"site": "O2", "mean": -2.02, "tensor": [[-1.49, 0, 0.4], [0, -2.92, 0], [0.37, 0, -1.65]]}, {"site": "O3", "mean": -1.94, "tensor": [[-1.92, 0.02, 0.13], [-0.02, -1.88, -0.59], [0.12, -0.57, -2.02]]}, {"site": "O4", "mean": -2.14, "tensor": [[-1.98, -0.19, -0.74], [-0.11, -2.12, -0.09], [-0.73, -0.2, -2.33]]}], "infrared_active_frequencies_cm-1": [64, 67, 88, 95, 111, 129, 144, 152, 172, 180, 189, 192, 201, 207, 210, 211, 225, 236, 241, 247, 274, 276, 287, 288, 311, 320, 325, 329, 381, 385, 398, 415, 421, 427, 436, 497, 504, 526, 546, 706, 741, 769, 782, 804, 812, 820, 838], "permittivity_that_each_adds": [0.37, 0.87, 0.14, 0.06, 0.37, 0.7, 0.25, 0.15, 0.21, 0.89, 0.0, 0.12, 0.01, 0.01, 0.0, 0.36, 0.3, 0.35, 0.05, 0.39, 0.12, 0.32, 0.36, 0.03, 0.11, 0.11, 0.02, 0.14, 0.0, 0.51, 0.42, 0.01, 0.0, 0.0, 0.09, 0.04, 0.03, 0.01, 0.13, 0.2, 0.23, 0.27, 0.03, 0.0, 0.0, 0.0, 0.01], "other_optical_frequencies_cm-1": [91, 98, 102, 109, 118, 131, 148, 149, 150, 152, 155, 180, 200, 202, 204, 208, 217, 228, 242, 248, 257, 260, 265, 266, 271, 279, 299, 300, 301, 302, 319, 324, 336, 354, 355, 395, 395, 410, 416, 465, 475, 484, 507, 519, 519, 524, 525, 543, 690, 708, 710, 749, 761, 774, 775, 814, 815, 821, 823, 825, 829, 838, 838, 844], "highest_polar_longitudinal_frequency_cm-1": 881}, "ground_state": {"method": "r²SCAN+U", "program": "dft", "energy_above_hull_meV_per_atom": 6, "magnetic_order": "antiferromagnetic", "kind_of_order_is_decided_in_this_method": false}, "notes_on_the_results": {"notes": ["Of the 8.82 that the ions add to the mean permittivity, 0.89 comes from the vibration at 180 cm⁻¹ (kinetic energy 69% O and 24% Y) and 0.87 from that at 67 cm⁻¹ (88% Mn). The lowest vibration that adds 0.1 or more is at 64 cm⁻¹ (85% Mn), and adds 0.37. The polar vibrations' mean frequency, weighted by what each adds and taken over inverse squares, is 134 cm⁻¹.", "The lowest optical vibration's kinetic energy is 85% Mn, and the highest one's 92% O.", "The structure's symmetry forbids piezoelectricity.", "For comparison, the crystal was relaxed again and calculated wholly in PBEsol, with a U of 3.9 eV on Mn. Its volume there is 0.5% smaller. Its gap on the k-mesh is then 2.06 eV. That gives a mean electronic permittivity of 3.77 and a static one of 14.2, with the lowest vibration at 59 cm⁻¹. That relaxation, and any run in PBEsol with phonons or Berry phases, count in this record's times, but not in its values.", "The remaining notes are on the crystal's structure and ground state.", "The magnetic order is undecided, since the lowest states are too close to rank with confidence.", "The gap depends on the order: in r²SCAN+U and on the same k-points, another state, with a net moment of 5.0 μB per formula unit, has a gap that is 0.06 eV narrower."]}, "run_times": {"this_property": ["r²SCAN+U finite-difference Γ-point phonons with their ground state (38 atoms, 40 k-points, spin-polarised): 39 min on 16 vCPUs (Intel Xeon).", "r²SCAN+U single point with Berry-phase polarisation, 33 runs (38 atoms, 54 k-points, spin-polarised): 24 s to 2.7 min each on 16 vCPUs, summing to 52 min.", "HSE06 single point (38 atoms, 8 k-points, spin-polarised): 29 s on 16 vCPUs (AMD EPYC).", "HSE06 DFPT permittivity and Born charges with their ground state (38 atoms, 8 k-points, further k-points of its own for the field's response, spin-polarised): 21 min on 32 vCPUs (Intel Xeon).", "PBEsol+U single point, 2 runs (38 atoms, spin-polarised): 32 s (24 k-points) and 44 s (80 k-points) on 16 vCPUs (Intel Xeon).", "PBEsol+U relaxation (38 atoms, 24 k-points, spin-polarised, 5 steps): 12 s on 16 vCPUs (AMD EPYC).", "PBEsol+U single point with band energies, 2 runs (38 atoms, 80 k-points, spin-polarised): 70 s (bands at 22 k-points) and 2.3 min (bands at 66 k-points) on 16 vCPUs (Intel Xeon).", "PBEsol+U DFPT Γ-point phonons, permittivity and Born charges with their ground state (38 atoms, 40 k-points, further k-points of its own for the field's response, spin-polarised): 4.6 min on 16 vCPUs (AMD EPYC).", "Together these used 38 vCPU-hours."]}}